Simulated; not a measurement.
{"subject": "SnO₂ with F on 1.56% of the O sites (8.6×10²⁰ cm⁻³)", "series": ["Dopants on 1.56% of the O sites of SnO₂ (8.6×10²⁰ cm⁻³)", "F on O in SnO₂"], "host": {"name": "SnO₂", "space_group": "P4_2/mnm", "conventional_vectors_ang": {"a": [4.759, 0.0, 0.0], "b": [0.0, 4.759, 0.0], "c": [0.0, 0.0, 3.201]}, "about": "Its lattice was relaxed beforehand in our DFT code, with r²SCAN.", "conduction_edge_at": "Γ", "valence_edge_at": "Γ"}, "cell": {"about": "One neutral dopant in a periodic cell with the undoped lattice, so the dopants form an ordered array, all of them substitutional, with no pairs, clusters or compensating defects. It doesn't show whether so much can be dissolved, or how much of it would be active in a real sample. In particular, one neutral dopant can't form a negative DX centre by taking another's electron.", "formula": "Sn32O63F", "nearest_dopants_apart_ang": 11.5, "vectors_ang": [[9.519, 0.0, 6.402], [0.0, 9.519, 6.402], [-9.519, 0.0, 6.402]]}, "structure": {"method": "r²SCAN in VASP 6.6.1 (our patched build), on a k-mesh of 3×3×3, through Γ, with our own optimiser. PBEsol first relaxed 6 starts with no symmetry in a cell of 72 atoms: the dopant on its site, with its neighbours moved out or in, with a bond broken in either of two ways, and shaken. r²SCAN then relaxed the lowest few there, each with the symmetry that it nearly had, and the best once more with no symmetry and a bond stretched. The lowest, and up to three others that might be lower at this concentration, were then relaxed in this cell. A form with less symmetry is taken only if it's lower by about 0.03 eV. In r²SCAN, a dopant whose valence differs from the replaced atom's began with a moment, and unless one is given lost it, or was lower without it. A hybrid's own relaxation, which wasn't run, might trap a carrier that this leaves free.", "site": "O site, beside 3 Sn", "point_group": "mm2", "keeps_the_site's_symmetry": true, "dopant's_move_ang": 0.02, "bonds_ang": ["Sn 2.176", "Sn 2.210", "Sn 2.210"], "the_replaced_atom's_bonds_ang": ["Sn 2.058", "Sn 2.067", "Sn 2.067"], "atoms_near_the_dopant_ang": ["F 0.000 0.000 0.000", "Sn -1.539 -1.539 0.000", "Sn 1.015 1.015 1.680", "Sn 1.015 1.015 -1.680", "O 1.837 1.837 0.000", "O -0.499 -2.335 -1.575", "O -0.499 -2.335 1.575", "O -2.335 -0.499 -1.575", "O -2.335 -0.499 1.575", "O -0.507 2.365 1.589", "O 2.365 -0.507 1.590", "O -0.507 2.365 -1.590", "O 2.365 -0.507 -1.590", "O 0.032 0.032 3.192", "O 0.032 0.032 -3.192", "O 1.865 -2.883 0.000", "O -2.883 1.865 0.000", "Sn 3.327 -1.442 0.000", "Sn -1.442 3.327 0.000", "Sn -1.430 -1.430 3.196", "Sn -1.430 -1.430 -3.196", "O -2.945 -2.945 0.000"]}, "lattice_strain": {"method": "r²SCAN in VASP 6.6.1 (our patched build): the doped cell's stress, less the undoped cell's and corrected for the plane waves' cutoff and the forces left on its atoms, over the host's stiffness. This is the strain that would free the cell, to first order, averaged over the dopant's orientations. It includes the free carriers' own effect. The bands below are at the undoped lattice, and the gap's further change is the undoped host's under this strain, in r²SCAN.", "known_error": "Against measured lattices, for 17 dopants in Si, Ge, diamond, GaAs, GaSb and two oxides, the median error in the strain over the dopants' density was 0.25 Å³, or 9%, with every sign right, which passed our check. In those oxides, Nb's in SrTiO₃ was 1% too large, and Sn's in In₂O₃ 37% too small. It has no layered host.", "mean_linear_strain_percent": 0.246, "by_axis_percent": {"across c": 0.209, "along c": 0.321}, "linear_strain_over_the_dopants'_density_ang3": 2.86, "gap's_further_change_eV": -0.089}, "bands": {"method": "Each method is a self-consistent run in VASP 6.6.1 (our patched build) on the structure above, with a Gaussian smearing of 0.08 eV and no spin–orbit coupling. Our own script unfolds its orbitals by projecting them on the host's Bloch states. A doped cell's band edge is where most of the weight of the host's edge state has gone, so the dopant's own states may lie in the gap beyond it. Where the dopant splits degenerate states, an edge or valley is the mean of those that fold onto one k-point of the cell. Changes are from the same cell with no dopant, and an edge's own shift is against the mean potential at the cores of the host's atoms beyond the dopant's neighbours. A share on an atom is that of the weight within all the atoms' spheres. Carriers count as free where over half of their orbital (or 35%, if that gives a whole number of them) lies on the host's few states nearest the edge, or nearly all on its nearest dozen, and the edge itself holds some. Two filled orbitals that share one such state evenly count as one. The plane waves reach 430 eV, with the PAW files F, O_GW and Sn_d. The undoped host's Fermi surface for that many carriers comes from fine k-meshes of its primitive cell, in the same method, at 0 K, and gives the rigid bands' values. The unfolded band's shift and slope at one pair of k-points then give the values with the dopant, and those with the same carriers in a uniform background in its place. Those points lie away from the array's Bragg planes, on HSE06's surface for the nearest of 0.5, 1, 2 or 3 carriers in the cell. An ordered array also slows an orbital just by mixing in the host's states that it folds nearby, as a random alloy wouldn't. So the slope is divided by that which the same mixture of up to 14 of the nearest would have in the rigid bands. The Fermi level and the edges keep the array's repulsion between those states, except among nearly level ones, whose mean is taken. The optical mass is ne²/ε₀ωp², with ωp unscreened, so a measured plasma edge lies lower by about √ε∞. It has no enhancement by phonons. None of these functionals has the carriers' dynamical screening, which narrows a real doped crystal's gap, and only the hybrid has part of their exchange. The absorption edge is the lowest vertical transition that the carriers don't block, whether or not it's allowed, with no excitons or band tails. The band that holds no carriers is taken to shift as its edge does. The array folds host states near the conduction edge onto each other, and the dopant's self-consistent potential mixes them. The scattering potential is the root-mean-square matrix element between those that first become nearly level, about 1.28 eV from the edge and 0.66 Å⁻¹ apart, times the cell's volume. Where a second band is nearly level at the same wavevector, the mean includes the element with it too, which may be zero by symmetry. In the Born approximation the rate of scattering between them goes as its square. It isn't a mobility, and says nothing of scattering between other states. It's left out where the dopant mixes them strongly with further levels.", "known_error": "The masses missed our check against measured plasma energies: for 10 pairs of host and dopant, HSE06's median error was 32%, and the meta-GGAs' 19 to 34%. In HSE06, Mo in In₂O₃ got no mass, and counts as a miss. P in Ge was within 1%, Sn in In₂O₃ about 10% too light, C in GaAs 45% too heavy, and Nb in SrTiO₃ 65% too light. Two labs' masses for Al in ZnO themselves differ by a factor of 1.8. The rise of the absorption edge, or of the Fermi level over the valence edge, missed our check: for 10 donors in oxides and GaN, HSE06's was always above the measured one, by a median of 0.24 eV, or 82%, and the meta-GGAs' by 0.23 to 0.29 eV. It had the right order in 39 of the 41 pairs of one lab's samples that differ by over 0.05 eV. The gap's narrowing by carriers missed our check: for Si in β-Ga₂O₃ and Zn in GaAs, HSE06 gave only about 12% of that inferred from measurements, and the meta-GGAs about 5%. In our tests on F in ZnO and Al in Si, a cutoff of 620 eV with finer grids moved the meta-GGAs' change of gap, Fermi level and mass by at most 1%. For Al in 54 atoms of Si, a finer k-mesh moved HSE06's by 3%, 1% and under 1%. The array's shape matters. For 147 dopants in two shapes of cell, scaled to one concentration, r²SCAN's change of gap differed by a median of 0.012 eV (28% of it), and for one in ten by over 0.04 eV, or more than its own size. Between two shapes of cell, for 120 donors and acceptors in r²SCAN, the dopant's effect on the Fermi level differed by a median of 0.006 eV (2% of its depth), and for one in ten by over 0.04 eV (9%). Its effect on the mass differed by under 4% of the mass for nine in ten.", "HSE06, a screened hybrid": {"k_mesh": "2×2×2, shifted off Γ", "spin": "It was run without spin.", "outcome": "Each dopant gives 1 free electron to the host's conduction band, or 8.6×10²⁰ cm⁻³.", "undoped_gap_eV": 2.827, "gap_change_eV": -0.132, "conduction_edge": {"shift_eV": -0.163, "weight_kept_percent": 99, "on_the_dopant_percent": 0.4}, "valence_edge": {"shift_eV": -0.031, "weight_kept_percent": 97, "on_the_dopant_percent": 0.1}, "free_electrons": {"with_the_dopant": {"fermi_level_above_the_conduction_edge_eV": 1.146, "fermi_level_above_the_valence_edge_eV": 3.841, "absorption_edge's_rise_eV": 1.178, "optical_mass_in_electron_masses": 0.356, "unscreened_plasma_energy_eV": 1.83}, "undoped_in_a_uniform_background": {"gap_change_eV": -0.086, "fermi_level_above_the_conduction_edge_eV": 1.159, "absorption_edge's_rise_eV": 1.236, "optical_mass_in_electron_masses": 0.353, "unscreened_plasma_energy_eV": 1.83}, "undoped_with_rigid_bands": {"fermi_level_above_the_conduction_edge_eV": 1.13, "absorption_edge's_rise_eV": 1.293, "optical_mass_in_electron_masses": 0.361, "optical_mass_by_axis": {"across c": 0.388, "along c": 0.316}, "unscreened_plasma_energy_eV": 1.82, "states_at_the_fermi_level_per_eV_cm3": 1.4e+21}}, "band_at_the_fermi_surface": {"slope_over_the_undoped_band's": 1.01, "with_only_the_seven_nearest_put_down_to_the_array": 1.01, "with_the_array's_own_slowing": 1.0, "weight_kept_percent": 98, "on_the_dopant_percent": 0.5, "mostly_in_its_shell": "s", "on_the_replaced_atom_when_undoped_percent": 0.7}, "scattering_potential_for_electrons_eV_ang3": 55.0}, "r²SCAN, a meta-GGA": {"k_mesh": "3×3×3, through Γ", "spin": "It was run without spin.", "outcome": "Each dopant gives 1 free electron to the host's conduction band, or 8.6×10²⁰ cm⁻³.", "undoped_gap_eV": 1.787, "gap_change_eV": -0.051, "conduction_edge": {"shift_eV": -0.082, "weight_kept_percent": 99, "on_the_dopant_percent": 0.4}, "valence_edge": {"shift_eV": -0.031, "weight_kept_percent": 97, "on_the_dopant_percent": 0.1}, "free_electrons": {"with_the_dopant": {"fermi_level_above_the_conduction_edge_eV": 1.105, "fermi_level_above_the_valence_edge_eV": 2.841, "absorption_edge's_rise_eV": 1.216, "optical_mass_in_electron_masses": 0.379, "unscreened_plasma_energy_eV": 1.77}, "undoped_in_a_uniform_background": {"gap_change_eV": -0.005, "fermi_level_above_the_conduction_edge_eV": 1.117, "absorption_edge's_rise_eV": 1.275, "optical_mass_in_electron_masses": 0.376, "unscreened_plasma_energy_eV": 1.78}, "undoped_with_rigid_bands": {"fermi_level_above_the_conduction_edge_eV": 1.115, "absorption_edge's_rise_eV": 1.277, "optical_mass_in_electron_masses": 0.377, "optical_mass_by_axis": {"across c": 0.404, "along c": 0.332}, "unscreened_plasma_energy_eV": 1.78, "states_at_the_fermi_level_per_eV_cm3": 1.5e+21}, "rigid_bands'_change_with_spin_orbit_coupling": {"fermi_level's_depth_eV": -0.001, "optical_mass_percent": 0}}, "band_at_the_fermi_surface": {"slope_over_the_undoped_band's": 1.0, "with_only_the_seven_nearest_put_down_to_the_array": 0.99, "with_the_array's_own_slowing": 0.98, "weight_kept_percent": 98, "on_the_dopant_percent": 0.5, "mostly_in_its_shell": "s", "on_the_replaced_atom_when_undoped_percent": 0.7}, "scattering_potential_for_electrons_eV_ang3": 51.0}, "TASK, a meta-GGA made for band gaps": {"k_mesh": "3×3×3, through Γ", "spin": "It was run without spin.", "outcome": "Each dopant gives 1 free electron to the host's conduction band, or 8.6×10²⁰ cm⁻³.", "undoped_gap_eV": 2.652, "gap_change_eV": -0.059, "conduction_edge": {"shift_eV": -0.091, "weight_kept_percent": 99, "on_the_dopant_percent": 0.4}, "valence_edge": {"shift_eV": -0.032, "weight_kept_percent": 97, "on_the_dopant_percent": 0.1}, "free_electrons": {"with_the_dopant": {"fermi_level_above_the_conduction_edge_eV": 1.027, "fermi_level_above_the_valence_edge_eV": 3.62, "absorption_edge's_rise_eV": 1.132, "optical_mass_in_electron_masses": 0.389, "unscreened_plasma_energy_eV": 1.75}, "undoped_in_a_uniform_background": {"gap_change_eV": -0.013, "fermi_level_above_the_conduction_edge_eV": 1.04, "absorption_edge's_rise_eV": 1.191, "optical_mass_in_electron_masses": 0.386, "unscreened_plasma_energy_eV": 1.75}, "undoped_with_rigid_bands": {"fermi_level_above_the_conduction_edge_eV": 1.036, "absorption_edge's_rise_eV": 1.2, "optical_mass_in_electron_masses": 0.388, "optical_mass_by_axis": {"across c": 0.414, "along c": 0.343}, "unscreened_plasma_energy_eV": 1.75, "states_at_the_fermi_level_per_eV_cm3": 1.5e+21}}, "band_at_the_fermi_surface": {"slope_over_the_undoped_band's": 1.0, "with_only_the_seven_nearest_put_down_to_the_array": 0.99, "with_the_array's_own_slowing": 0.98, "weight_kept_percent": 98, "on_the_dopant_percent": 0.5, "mostly_in_its_shell": "s", "on_the_replaced_atom_when_undoped_percent": 0.7}, "scattering_potential_for_electrons_eV_ang3": 55.0}, "LAK, a meta-GGA made for gaps and bonding": {"k_mesh": "3×3×3, through Γ", "spin": "It was run without spin.", "outcome": "Each dopant gives 1 free electron to the host's conduction band, or 8.6×10²⁰ cm⁻³.", "undoped_gap_eV": 2.192, "gap_change_eV": -0.056, "conduction_edge": {"shift_eV": -0.086, "weight_kept_percent": 99, "on_the_dopant_percent": 0.4}, "valence_edge": {"shift_eV": -0.03, "weight_kept_percent": 97, "on_the_dopant_percent": 0.1}, "free_electrons": {"with_the_dopant": {"fermi_level_above_the_conduction_edge_eV": 1.063, "fermi_level_above_the_valence_edge_eV": 3.198, "absorption_edge's_rise_eV": 1.169, "optical_mass_in_electron_masses": 0.383, "unscreened_plasma_energy_eV": 1.76}, "undoped_in_a_uniform_background": {"gap_change_eV": -0.001, "fermi_level_above_the_conduction_edge_eV": 1.076, "absorption_edge's_rise_eV": 1.238, "optical_mass_in_electron_masses": 0.381, "unscreened_plasma_energy_eV": 1.77}, "undoped_with_rigid_bands": {"fermi_level_above_the_conduction_edge_eV": 1.074, "absorption_edge's_rise_eV": 1.237, "optical_mass_in_electron_masses": 0.381, "optical_mass_by_axis": {"across c": 0.409, "along c": 0.335}, "unscreened_plasma_energy_eV": 1.77, "states_at_the_fermi_level_per_eV_cm3": 1.5e+21}}, "band_at_the_fermi_surface": {"slope_over_the_undoped_band's": 0.99, "with_only_the_seven_nearest_put_down_to_the_array": 0.99, "with_the_array's_own_slowing": 0.98, "weight_kept_percent": 98, "on_the_dopant_percent": 0.6, "mostly_in_its_shell": "s", "on_the_replaced_atom_when_undoped_percent": 0.7}, "scattering_potential_for_electrons_eV_ang3": 59.0}, "agreement": "The methods agree on the number of free carriers. At the undoped lattice the gap narrows in HSE06, r²SCAN, TASK and LAK. Against the rigid bands', the optical mass changes by no more than 8% in HSE06, r²SCAN, TASK and LAK."}, "run_times": ["PBEsol relaxation of a doped cell in VASP, 6 runs (72 atoms): 407 to 893 s each on 8 vCPUs (AMD EPYC).", "r²SCAN relaxation of a doped cell in VASP, 4 runs (72 to 96 atoms): 1,451 to 2,669 s each on 32 vCPUs (AMD EPYC, Intel Xeon).", "r²SCAN bands of the doped cell in VASP (96 atoms): 854 s on 32 vCPUs (AMD EPYC).", "r²SCAN bands of the undoped cell in VASP (96 atoms): 685 s on 32 vCPUs (AMD EPYC).", "r²SCAN bands of the undoped cell with carriers in a uniform background in VASP (96 atoms): 680 s on 32 vCPUs (AMD EPYC).", "TASK bands of the doped cell in VASP (96 atoms): 1,085 s on 32 vCPUs (AMD EPYC).", "TASK bands of the undoped cell in VASP (96 atoms): 937 s on 32 vCPUs (AMD EPYC).", "TASK bands of the undoped cell with carriers in a uniform background in VASP (96 atoms): 895 s on 32 vCPUs (Intel Xeon).", "LAK bands of the doped cell in VASP (96 atoms): 644 s on 32 vCPUs (AMD EPYC).", "LAK bands of the undoped cell in VASP (96 atoms): 694 s on 32 vCPUs (AMD EPYC).", "LAK bands of the undoped cell with carriers in a uniform background in VASP (96 atoms): 909 s on 32 vCPUs (AMD EPYC).", "HSE06 bands of the doped cell in VASP (96 atoms): 18,821 s on 32 vCPUs (AMD EPYC).", "HSE06 bands of the undoped cell in VASP (96 atoms): 11,004 s on 32 vCPUs (AMD EPYC).", "HSE06 bands of the undoped cell with carriers in a uniform background in VASP (96 atoms): 12,843 s on 32 vCPUs (AMD EPYC).", "r²SCAN stress of the doped cell in VASP (96 atoms): 819 s on 32 vCPUs (Intel Xeon).", "r²SCAN stress of the undoped cell in VASP (96 atoms): 1,261 s on 32 vCPUs (AMD EPYC)."]}